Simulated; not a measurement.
{"formula": "RbK4Np3O12", "space_group": "Im-3m", "property": "magnetic ground state among collinear orders", "method": {"name": "r²SCAN", "program": "dft", "known_error": "On compounds of Ce, Yb and the actinides in our tests, it told rightly whether a magnet has a net moment or is an antiferromagnet in 29 of 41, and gave moments to 30 of 43 that have no magnetic order."}, "notes": ["The moments are spins alone, and a site's is that within a sphere whose radius is about 0.4 of its atom's shortest bond.", "A label such as O2 counts that element's sites, in the structure's order.", "The values with spin–orbit coupling rest on a further run, with no atom moved and the spins started along c. All the others leave it out. A small change in an actinide's spin doesn't show that the coupling matters little.", "A partly filled 5f shell has several states in r²SCAN, and a calculation can end in one that is up to 0.1 eV per atom above the lowest, with another gap and another ranking of the magnetic orders.", "The moments on neptunium are the spins alone, without the orbital moment, which opposes the spin and is usually as large or larger. The real moments on neptunium, and their order, may be quite different, or they may vanish.", "r²SCAN puts the filled 5f levels of neptunium too high and the empty ones too low, so the real gap may be much wider than r²SCAN's, as it was by 1.5 to 2 eV in our tests of three dioxides.", "With spin–orbit coupling a gap in r²SCAN is usually too narrow, so it needn't be nearer the real one than the gap without."], "caution": "Some of these results are doubtful; see the notes after them.", "structure": {"cell": {"a": 8.771}, "sites": [["Rb", "2a", 0, 0, 0], ["K", "8c", 0.25, 0.25, 0.25], ["Np", "6b", 0, 0.5, 0.5], ["O", "12d", 0.25, 0, 0.5], ["O", "12e", 0.291, 0, 0]], "relaxed_in": "r²SCAN", "starting_structure": "a calculated one from the Alexandria database"}, "values": {"magnetic_order": "antiferromagnetic", "kind_of_order_is_decided_in_this_method": true, "net_moment_μB_per_formula_unit": 0.0, "site_moments_μB": {"Np": [0.87, -0.87, 0.0], "O2": [0.03, -0.03, 0.0]}, "with_spin_orbit": {"sizes_of_spin_moments_μB": {"Np": {"from": 0.0, "to": 0.82}}}, "without_it_on_the_same_k_points": {"sizes_of_spin_moments_μB": {"Np": {"from": 0.0, "to": 0.87}}}, "list_of_orders": [{"order": "the ground state's order (spins opposed in all of the Np–Np pairs at 4.38 Å and all at 6.21 Å)", "energy_meV_per_magnetic_atom": -6.6}, {"order": "spins opposed in all of the Np–Np pairs at 4.38 Å and none at 6.21 Å", "energy_meV_per_magnetic_atom": -6.5}, {"order": "spins opposed in none of the Np–Np pairs at 4.38 Å and all at 6.21 Å", "energy_meV_per_magnetic_atom": 0.0}, {"order": "parallel spins", "energy_meV_per_magnetic_atom": 0}]}, "ground_state": {"method": "r²SCAN", "program": "dft", "energy_above_hull_meV_per_atom": 36}, "notes_on_the_results": {"notes": ["By their coarse meshes of k-points, the list's energies can be several meV off.", "Spins are opposed in all of the Np–Np pairs at 4.39 Å and in all at 6.20 Å. The spins form alternating (110) layers, 3.1 Å apart. The pairs that O bridges at over 140° are Np–O–Np at 4.39 Å (180°), all opposed.", "This is the lowest state found from 19 collinear starts. The list's distances and energies, per magnetic atom, are from rougher runs with fewer k-points, on one structure close to the final one. With the two compared states relaxed and with the full k-points, this state lies 6.6 meV per magnetic atom below parallel spins. The atoms that count as magnetic here are 2/3 of the Np.", "The starting structure's symmetry leaves electrons in a partly filled degenerate level, so strains that split it were tried too, and led to this state. Parallel spins weren't found with the same distortion, so the small difference between the two may hold more than a coupling of the spins.", "Spin–orbit coupling, which the search of orders leaves out, splits an f shell's levels by itself, so the real crystal may gain nothing by distorting.", "A distortion to a lower symmetry shifts atoms by up to 0.07 Å, which is averaged out in the structure that is given. Before that averaging, 1/3 of Np has 6 O (2 at 1.83 and 4 at 2.13 Å) and 2/3 has 6 O (2 at 1.83, 2 at 2.19 and 2 at 2.26 Å)."]}}